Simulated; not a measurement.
{"title": "A matched pair for the selective deposition of Ru: Ru(dmbd)(CO)₃, with no inhibitor, on Ru(0001) and on hydroxylated SiC", "precursor": "Ru(dmbd)(CO)₃ [tricarbonyl(2,3-dimethylbutadiene)ruthenium]", "co-reactant": "H₂ [hydrogen]", "series": ["Selective deposition: each precursor, with no inhibitor, on two surfaces. The first is bare Ru(0001), and the second is 4H-SiC(0001), with one OH on each top Si atom", "Selective deposition: Ru(dmbd)(CO)₃ [tricarbonyl(2,3-dimethylbutadiene)ruthenium], with no inhibitor, on two surfaces. The first is bare Ru(0001), and the second is each member in turn"], "method": "Plane-wave PAW DFT, on periodic slabs. Learned potentials quenched any glass and proposed the poses and paths, and r²SCAN+rVV10 refined the lowest, so it gives the structures, bond lengths and charges. The other functionals' energies are single points on those structures, with hybrids only where the slab has a gap. A lower pose or path may exist, and only a few sorts of first reaction were searched.", "known_errors": "Such calculations failed our test of whether they predict a measured selectivity. A kinetic rule, which we fixed beforehand, turned their energies into a call of growth on one surface, on the other, or with no selectivity. It was right for 22 of 50 published cases (44%), where always saying “no selectivity” is right for 25. Of the 25 selective cases it got 6 and had 3 backwards, and it called 9 of the other 25 selective. Where all the functionals agreed it was right for 19 of 38. On 24 further cases it got 11, as does that same guess. This tests the slabs, the energies and that rule together, and says nothing of any one energy's accuracy. The simpler comparisons of rates that are given here weren't tested themselves, and neither they nor the methods' agreement should be read as a forecast of whether or where a film grows. Each surface is one small, ideal patch, which is taken to stay as it is. A rate is that of the most reactive site that was found, however scarce, so a face with few such sites can seem as reactive as one with many. Steps, grain boundaries, dirt, later reactions, the precursor's decomposition in the gas and the growth of nuclei are left out, so a ratio of first steps' rates isn't a film's selectivity. This method's transition states missed our check against measurements: r²SCAN+rVV10 put 18 of 19, mostly of small molecules on silicon and metals, lower against the gas than experiments do, and was off by 0.38 eV on average (76% of their mean size, or 3.7 decades in a rate at 250 °C), and rev-vdW-DF2 by 0.30 eV (59%). A second check judged r²SCAN+rVV10's mean errors by pass marks that we fixed beforehand. Its measurements are mostly of small molecules, and its desorptions mostly of weakly bound ones, near 200 K. The 55 free-energy barriers to desorption from metals were 22% off, mostly too high, which passes, but is no better than guessing one value for all (rev-vdW-DF2 was 30% off, mostly too low, and misses). Without Au and Ag r²SCAN+rVV10's error is 32%, which would miss. The 31 on bare oxides and graphite were 18% off, which passes (rev-vdW-DF2 was 29% off, and misses). The 20 prefactors of desorption were 1.5 decades off, mostly too high, which only just passes, but is no better than guessing one value for all. The 16 free-energy barriers to a first reaction on metals were 26% off, mostly too low, which misses (rev-vdW-DF2 was 26% off, mostly too low, and misses). The 14 free-energy barriers to a layer's decomposition on metals were 51% off, mostly too high, which misses, and is no better than guessing one value for all (rev-vdW-DF2 was 50% off, and misses). The worst was four times too high, in a perfect layer that left its fragments no free site, and 3 more layers gave no value. The 10 chances that a precursor reacts at a collision were 4.2 decades off, too high in 8, which misses, and is no better than guessing one value for all (rev-vdW-DF2 was 4.0 decades off, too high in 8, and misses). About half of those references are our estimates from the dose that saturates a face, whereas the calculation is for its best site. The 12 chances that H₂ or CH₄ reacts at a collision with a metal were 1.6 decades off, too high in 12, which passes (rev-vdW-DF2 was 1.0 decades off, too high in 10, and passes). The 43 full layers' densities were 27% off, which misses. On metals the outcome was right for 42 of 43 molecules that react on heating, and 18 of 27 that leave whole, which misses. Another 5 of its slowest cases hadn't ended. No rate was checked for a precursor of Mo, Ru or Hf, on a native oxide, or for any precursor on a layer.", "definitions": "Energies are electronic ones, in eV, with no zero-point term. A binding energy, a top and a reaction energy count from the surface and the molecule apart, and are negative where they lie lower. A reaction's top is its highest saddle, or what stands in for one, and its products may lie higher still. Its barrier is that top above the whole molecule's bound state, as it's given. No barrier was searched between that state and the gas or a path's start, so the desorption barrier is taken as the binding's size. A reaction's values are those of the site where its path was followed, and its product may lie lower at another. A table of the fastest reaction's rates takes each method's own fastest at each temperature. A star marks what is bound to the surface, and ·H a molecule or ligand that has taken up a hydrogen.", "rates": {"about": "Rates are by transition-state theory, from each named method's energies on r²SCAN+rVV10's structures, with a value for each temperature. The spread is the range of the methods' logarithms. rev-vdW-DF2 and optB88-vdW are close kin, so their agreement shows little. Gases are ideal, with their translation, rigid rotation, symmetry number and spin. Calculated vibrations are r²SCAN+rVV10's harmonic ones, of the whole molecule and of the surface's light atoms that it engages. A small imaginary one counts as real, and any under 50 cm⁻¹ is raised to that. Estimated vibrations come from a rule of ours, which turns a gas's rigid motions into soft vibrations and is fitted to calculated ones, so their prefactors are only typical ones. On 919 calculated states, most of them outside that fit, it misses the free energy's thermal part by 12% on average (about 13-fold in a rate at 280 °C), and by far more with bulky ligands, so it's shifted to match a like calculated state where there is one. Every site is taken to cover 0.2 nm², to match the calculated one, to ignore its neighbours and to trap each molecule that strikes it while it's empty. Desorption follows from that by detailed balance. “At once” marks a constant over kT/h, about 10¹³ s⁻¹, where this theory fails and no spread is given. A reaction's rate is how fast an unreacted site is converted for good, if that were its only reaction. A product can fall back until its by-product leaves, or until a further step uses it up, which is assumed to take a second. Only the time that a site spends unreacted is counted, so a rate can exceed that step's. A reaction with no barrier, whose product lies below the bound molecule, is taken straight from the gas, with no wait as that molecule, so its rate is an upper limit. An H atom that splits off an arriving molecule on a metal is assumed not to return. The rate includes the wait for a molecule, so it can't exceed the collisions, and methods that all reach that limit may still differ on the barrier. Tunnelling, other conformers and a weakly bound molecule's free gliding are left out, so the spread isn't the whole error. These are single steps on an ideal face, and not rates of growth.", "celsius": [150, 250, 350], "pressures_Pa": {"precursor": 10, "co-reactant": 100}}, "surfaces": {"Ru(0001)": {"is": "bare Ru(0001)", "work_function_eV": {"r²SCAN+rVV10": 5.15}}, "hydroxylated SiC": {"is": "4H-SiC(0001), with one OH on each top Si atom", "note": "The full, ordered layer is an idealised ending. It ends on a hexagonally stacked bilayer, which is one of this polytype's two sorts of terrace.", "slab's_band_edges_from_the_vacuum_eV": {"r²SCAN+rVV10": {"highest_filled": -5.78, "lowest_empty": -3.0}, "HSE06-D3(BJ)": {"highest_filled": -6.28, "lowest_empty": -2.91}}}}, "precursor_on_the_clean_surfaces": {"Ru(0001)": {"cell": "1.01 nm², 64 atoms before the gas, 3×3 k-points and 540 eV", "whole_molecule": {"held_by": "9 bonds between its C and the face's Ru, 3 bonds between its O and the face's Ru and 3 bonds between its Ru and the face's Ru", "shortest_distances_Å": {"its C to the face's Ru": 2.13, "its O to the face's Ru": 2.13, "its Ru to the face's Ru": 2.76}, "its_most_stretched_bond": "C–O, by 9%", "bader_charge_of_the_bound_molecule_e": -1.48, "binding_energy_eV": {"r²SCAN+rVV10": -4.14, "rev-vdW-DF2": -3.49, "optB88-vdW": -3.22, "spread": "0.92 eV (22%)"}, "vibrations": "calculated", "desorption": {"log10_rate_constant_per_second": {"r²SCAN+rVV10": [-28.4, -19.0, -12.6], "rev-vdW-DF2": [-20.7, -12.7, -7.4], "optB88-vdW": [-17.4, -10.1, -5.1], "spread": [11.0, 8.9, 7.5]}}}, "fastest_reaction_by_r²SCAN+rVV10_at_250_C": {"equation": "Ru(dmbd)(CO)₃ → Ru(dmbd)(CO)₂* + CO*", "doubts": ["Some of these results are doubtful; see the notes after them."], "sort": "scission of its Ru–CO bond", "bader_charge_of_the_gas's_atoms_at_its_end_e": -1.04, "reaction_energy_eV": {"r²SCAN+rVV10": -4.6, "rev-vdW-DF2": -3.95, "optB88-vdW": -3.8, "spread": "0.80 eV (17%)"}, "vibrations": "calculated", "notes_on_the_results": {"doubts": ["No barrier was found on the path to its product, so its rate is an upper limit.", "Its reaction energy is that of a lower form of the product, to which no way was calculated."]}}, "other_reactions": [{"equation": "Ru(dmbd)(CO)₃ → C₉H₉O₃Ru* + H*, by C–H scission", "doubts": ["Some of these results are doubtful; see the notes after them."], "r²SCAN+rVV10": {"top_eV": -3.85, "reaction_energy_eV": -4.82}, "notes_on_the_results": {"doubts": ["In its product's settled form a further bond (Ru–C) is 43% longer than in the gas, and so has all but parted.", "Its reaction energy is that of a lower form of the product, to which no way was calculated."]}}]}, "hydroxylated SiC": {"cell": "0.98 nm², 132 atoms before the gas, 1×1 k-points and 540 eV", "whole_molecule": {"held_by": "1 hydrogen bond between its O and the face's H", "shortest_distances_Å": {"its O to the face's H": 2.26}, "bader_charge_of_the_bound_molecule_e": 0.0, "binding_energy_eV": {"r²SCAN+rVV10": -0.62, "rev-vdW-DF2": -0.5, "optB88-vdW": -0.75, "HSE06-D3(BJ)": -0.62, "ωB97M-V": -0.66, "spread": "0.25 eV (40%)"}, "vibrations": "calculated", "desorption": {"log10_rate_constant_per_second": {"r²SCAN+rVV10": [11.9, "at once", "at once"], "rev-vdW-DF2": ["at once", "at once", "at once"], "optB88-vdW": [10.4, 11.8, 12.8], "HSE06-D3(BJ)": [11.9, "at once", "at once"], "ωB97M-V": [11.5, 12.8, "at once"]}}}, "fastest_reaction_by_r²SCAN+rVV10_at_250_C": {"equation": "Ru(dmbd)(CO)₃ → Ru(dmbd)(CO)₂* + CO", "doubts": ["Some of these results are doubtful; see the notes after them."], "sort": "loss of its CO to the gas", "lengths_at_its_top_Å": {"Ru–C, parting": 2.91, "Ru–O, forming": 3.07}, "barrier_eV": {"r²SCAN+rVV10": 2.04, "rev-vdW-DF2": 2.0, "optB88-vdW": 1.9, "HSE06-D3(BJ)": 2.07, "ωB97M-V": 1.94, "spread": "0.17 eV (8%)"}, "top_eV": {"r²SCAN+rVV10": 1.42, "rev-vdW-DF2": 1.5, "optB88-vdW": 1.15, "HSE06-D3(BJ)": 1.45, "ωB97M-V": 1.28, "spread": "0.35 eV (25%)"}, "reaction_energy_with_the_by_product_in_the_gas_eV": {"r²SCAN+rVV10": 1.05, "rev-vdW-DF2": 1.17, "optB88-vdW": 0.9, "HSE06-D3(BJ)": 1.03, "ωB97M-V": 0.73, "spread": "0.44 eV (42%)"}, "vibrations": "calculated and estimated", "notes_on_the_results": {"doubts": ["A constrained structure stands in for its transition state, so its rate is rough."]}}, "other_reactions": [{"equation": "O–H* + Ru(dmbd)(CO)₃ → O–Ru(CO)₃(dmbd·H)*", "r²SCAN+rVV10": {"top_eV": 1.44, "reaction_energy_eV": 0.73}, "notes_on_the_results": {"doubts": ["At 250 °C its product mostly falls back."]}}]}}, "co_reactant_on_the_clean_surface": {"Ru(0001)": {"cell": "1.01 nm², 64 atoms before the gas, 3×3 k-points and 510 eV", "doubts": ["Some of these results are doubtful; see the notes after them."], "whole_molecule": {"held_by": "2 bonds between its H and the face's Ru", "shortest_distances_Å": {"its H to the face's Ru": 1.7}, "its_most_stretched_bond": "H–H, by 28%", "bader_charge_of_the_bound_molecule_e": -0.07, "binding_energy_eV": {"r²SCAN+rVV10": -0.68, "rev-vdW-DF2": -0.51, "optB88-vdW": -0.43, "spread": "0.25 eV (37%)"}, "vibrations": "calculated", "desorption": {"log10_prefactor_per_second_at_250_C": 14.7, "log10_rate_constant_per_second": {"r²SCAN+rVV10": [7.1, 8.5, 9.5], "rev-vdW-DF2": [9.1, 10.2, 10.9], "optB88-vdW": [10.1, 11.0, 11.6], "spread": [3.0, 2.5, 2.1]}}}, "fastest_reaction_by_r²SCAN+rVV10_at_250_C": {"equation": "H₂ → H* + H*", "doubts": ["Some of these results are doubtful; see the notes after them."], "sort": "scission of its H–H bond", "lengths_at_its_top_Å": {"H–H, parting": 1.17}, "bader_charge_of_the_gas's_atoms_at_its_end_e": -0.56, "barrier_eV": {"r²SCAN+rVV10": 0.02, "rev-vdW-DF2": 0.03, "optB88-vdW": 0.04, "spread": "0.02 eV"}, "top_eV": {"r²SCAN+rVV10": -0.66, "rev-vdW-DF2": -0.48, "optB88-vdW": -0.38, "spread": "0.28 eV (42%)"}, "reaction_energy_eV": {"r²SCAN+rVV10": -1.38, "rev-vdW-DF2": -1.17, "optB88-vdW": -1.04, "spread": "0.34 eV (25%)"}, "vibrations": "calculated", "notes_on_the_results": {"doubts": ["By r²SCAN+rVV10 at 250 °C its H could return within a second, so its rate holds only if that H is carried off."]}}, "log10_rate_of_the_fastest_reaction_per_site_per_second": {"r²SCAN+rVV10": [6.3, 6.2, 6.2], "rev-vdW-DF2": [6.3, 6.2, 6.2], "optB88-vdW": [6.3, 6.2, 6.2], "spread": [0.0, 0.0, 0.0]}, "notes_on_the_results": {"doubts": ["The bound molecule has a bond far longer than in the gas (H–H, by 28%), so it's only loosely called whole."]}}}, "comparison": {"about": "These are calculated steps on ideal slabs, and no forecast of whether or where a film grows, even where the methods agree. A rule that we built on such steps called 22 of 50 published cases of selective deposition rightly (44%), where always saying “no selectivity” gets 25. What follows comes from the same states as the rates above. The precursor's uptake is how often an empty site gains it for at least a second. Where the bound molecule stays that long, every collision is assumed to count, less any that a calculated saddle before that state turns back. Otherwise it's the collisions times the chance of its likeliest reaction that leaves its central atom there. It has a range where a product can fall back or carry that atom off, or where the whole molecule, if it ignored its neighbours, would fill most sites but leaves within a second, as the further step that uses that state up takes a second or no time. Where r²SCAN+rVV10 has a by-product leave within that second, its calculated exit is the further step, and gives no range.", "log10_of_the_precursor's_uptake_on_Ru(0001)_over_that_on_hydroxylated SiC": {"rev-vdW-DF2": [26.6, 22.9, 20.3], "optB88-vdW": [22.5, 19.6, 17.5]}, "at_250_C": "By r²SCAN+rVV10, on Ru(0001) the precursor binds by 4.1 eV and stays, and is assumed to be taken up at every collision, which is an upper limit, as any barrier on its way in is left out. On hydroxylated SiC the precursor is taken up by reacting (Ru(dmbd)(CO)₃ → Ru(dmbd)(CO)₂* + CO), at under 10^-10 s⁻¹. On hydroxylated SiC the top is no saddle, so the rate is rough. Its calculated uptake is at least tenfold faster on Ru(0001) by all 3 methods."}}